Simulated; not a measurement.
{"formula": "Mn6O5F7", "space_group": "P1", "property": "magnetic ground state among collinear orders", "method": {"name": "r²SCAN+U (U = 1.7 eV on Mn)", "program": "dft", "known_error": "On oxides and halides with a U in our tests, it told rightly whether a magnet has a net moment or is an antiferromagnet in 158 of 184, missed measured ordered moments by 0.3 μB on average, and gave an order to 10 of 11 that really have none. Its competing phases and elements may have used any of our builds. Put on one zero, their energies agreed within 0.13 meV per atom in nine of ten, but about one magnetic run in fifty ended in another state."}, "notes": ["The moments are spins alone, and a site's is that within a sphere whose radius is about 0.4 of its atom's shortest bond.", "A label such as Mn1 counts that element's sites, in the structure's order.", "The polarisation is averaged over about 0.1 eV."], "caution": "Some of these results are doubtful; see the notes after them.", "structure": {"cell": {"a": 5.52, "b": 5.646, "c": 7.182, "alpha": 74.25, "beta": 74.67, "gamma": 72.33}, "sites": [["Mn", "1a", 0, 0, 0], ["Mn", "1a", 0.0057, 0.0293, 0.4928], ["Mn", "1a", 0.3688, 0.2831, 0.138], ["Mn", "1a", 0.403, 0.3408, 0.6629], ["Mn", "1a", 0.694, 0.6602, 0.3197], ["Mn", "1a", 0.7032, 0.6735, 0.8237], ["O", "1a", 0.1031, 0.094, 0.2073], ["O", "1a", 0.4973, 0.4389, 0.8537], ["O", "1a", 0.6619, 0.9898, 0.1558], ["O", "1a", 0.7267, 0.3309, 0.4911], ["O", "1a", 0.9105, 0.9105, 0.7828], ["F", "1a", 0.0323, 0.3815, 0.8134], ["F", "1a", 0.0821, 0.6039, 0.1604], ["F", "1a", 0.2876, 0.235, 0.4692], ["F", "1a", 0.3025, 0.7225, 0.4897], ["F", "1a", 0.3745, 0.9637, 0.8463], ["F", "1a", 0.6109, 0.5338, 0.1267], ["F", "1a", 0.7624, 0.7821, 0.5248]], "relaxed_in": "r²SCAN+U (U = 1.7 eV on Mn)", "starting_structure": "a calculated one from the Materials Project"}, "values": {"magnetic_order": "ferromagnetic", "kind_of_order_is_decided_in_this_method": false, "net_moment_μB_per_formula_unit": 25.0, "magnetisation_T": 1.45, "site_moments_μB": {"Mn1": 3.59, "Mn2": 3.52, "Mn3": 3.68, "Mn4": 3.41, "Mn5": 3.53, "Mn6": 3.59, "O1": -0.08, "O2": -0.08, "O3": -0.11, "O4": -0.07, "O5": -0.08, "F1": 0.05, "F2": 0.07, "F3": 0.05, "F4": 0.07, "F5": 0.05, "F6": 0.04, "F7": 0.06}, "spin_polarisation_at_fermi_level_percent": 100, "whole_band_gap_of_the_insulating_spin_eV": 4.43, "list_of_orders": [{"order": "parallel spins", "energy_meV_per_magnetic_atom": 0}, {"order": "spins opposed in none of the Mn4–Mn5 pairs at 3.03 Å, all of the Mn2–Mn3 pairs at 3.10 Å, none of the Mn3–Mn4 pairs at 3.30 Å, none of the Mn2–Mn5 pairs at 3.49 Å, none of the Mn1–Mn2 pairs at 3.59 Å and none of the Mn5–Mn6 pairs at 3.65 Å", "energy_meV_per_magnetic_atom": 14.4}, {"order": "spins opposed in none of the Mn4–Mn5 pairs at 3.03 Å, none of the Mn2–Mn3 pairs at 3.10 Å, half of the Mn3–Mn4 pairs at 3.30 Å, none of the Mn2–Mn5 pairs at 3.49 Å, half of the Mn1–Mn2 pairs at 3.59 Å and half of the Mn5–Mn6 pairs at 3.65 Å", "energy_meV_per_magnetic_atom": 19.1}, {"order": "spins opposed in all of the Mn4–Mn5 pairs at 3.03 Å, all of the Mn2–Mn3 pairs at 3.10 Å, none of the Mn3–Mn4 pairs at 3.30 Å, all of the Mn2–Mn5 pairs at 3.49 Å, half of the Mn1–Mn2 pairs at 3.59 Å and all of the Mn5–Mn6 pairs at 3.65 Å", "energy_meV_per_magnetic_atom": 23}]}, "ground_state": {"method": "r²SCAN+U", "program": "dft", "energy_above_hull_meV_per_atom": 43}, "notes_on_the_results": {"notes": ["By their coarse meshes of k-points, the list's energies can be several meV off.", "Another structure of this formula, one from the Materials Project in space group C2, lies 6 meV per atom below the crystal.", "This is the lowest state found from 46 collinear starts. The list's distances and energies, per Mn, are from rougher runs with fewer k-points, on the structure relaxed from parallel spins. With the two compared states relaxed and with the full k-points, the best other state of short period (spins opposed in all of the Mn4–Mn5 pairs at 3.03 Å, none of Mn2–Mn3 at 3.10 Å, all of Mn3–Mn4 at 3.30 Å, none of Mn2–Mn5 at 3.49 Å, none of Mn1–Mn2 at 3.59 Å and none of Mn5–Mn6 at 3.65 Å) lies 20 meV per Mn higher. An order that turns over less often, as with two layers up and two down, or unevenly, as with one spin in four, lies closer to parallel spins, at +11.3 meV per Mn with the full k-points, but isn't counted as the best other state. At least one more order whose period is longer than the shortest in its direction lies closer too, and isn't counted either. The list leaves out further states, from +24 up.", "The electrons with a U may settle in several states, and this is the lowest that a search found in this cell.", "It is a half-metal, with its gap in the minority spin.", "The crystal comes out as a metal with its U, which suits insulators: a U favours moments, and an order of charges or orbitals that would open a gap can be missed."]}}